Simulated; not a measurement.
{"formula": "Ni5Pt", "space_group": "C2/m", "property": "surface energy and work function", "of": {"face": "(0 0 1)", "terminations": ["3 Ni, with Ni2Pt at 2.07 Å beneath it as cut", "Ni2Pt, with 3 Ni at 2.07 Å beneath it as cut"]}, "method": {"name": "r²SCAN on a slab", "program": "dft", "known_error": "In our r²SCAN tests on four faces of Fe and Ni, work functions were 0.25 to 1.0 eV too low, and Fe's mean surface energy matched measurement; other magnets' are untested."}, "notes": ["The slab was started in the crystal's magnetic order, and no other was tried at the face.", "The surface stress is rough: in our test on one face of a metal, it went from 0.8 to 1.9 N/m with the mesh and the thickness.", "The moments are sizes, for each element's outermost atoms, however deep those lie. Each is within a sphere whose radius is about 0.4 of its atom's shortest bond, so a change in that bond at the face changes the value by that alone.", "The cut breaks 36.0 Ni–Ni (2.52 to 2.54 Å) and 18.0 Ni–Pt (2.54 to 2.55 Å) bonds per nm², for the two new faces together.", "The slab's two sides differ, so its energy and stress are their means, and any pair of numbers is in the order of the terminations.", "The slab is bare and stoichiometric. A learned potential (PET-OMat) chose its cut and starting positions, from which r²SCAN relaxed it, with its middle held. A reconstruction may have been missed, and no other thickness was tried.", "The values leave out spin–orbit coupling.", "The remaining notes are on the crystal's structure and ground state.", "r²SCAN can give a metal moments that are too large, or that the real one lacks, and can choose the wrong order."], "structure": {"cell": {"a": 4.385, "b": 7.604, "c": 4.388, "beta": 109.28}, "sites": [["Ni", "2a", 0, 0, 0], ["Ni", "4g", 0, 0.3285, 0], ["Ni", "4h", 0, 0.1664, 0.5], ["Pt", "2d", 0, 0.5, 0.5]], "relaxed_in": "r²SCAN", "starting_structure": "a calculated one from the Alexandria database", "slab": {"atoms": 18, "thickness_A": 12.4, "surface_cell": {"a": 4.39, "b": 4.39, "gamma": 60.0}}}, "values": {"mean_surface_energy_J_per_m2": 1.97, "work_function_eV": [4.81, 4.99], "mean_tensile_surface_stress_averaged_over_directions_N_per_m": 2.2, "outer_atoms_move_out_from_slab_middle_A": [{"Ni": -0.04}, {"Ni": -0.06, "Pt": -0.01}], "moment_within_spheres_of_topmost_atoms_μB": [{"Ni": 0.92, "Pt": 0.37}, {"Ni": 0.88, "Pt": 0.36}], "their_moment_within_spheres_in_the_crystal_μB": [{"Ni": 0.86, "Pt": 0.32}, {"Ni": 0.77, "Pt": 0.32}]}, "ground_state": {"method": "r²SCAN", "program": "dft", "energy_above_hull_meV_per_atom": 8, "magnetic_order": "ferromagnetic"}, "run_times": {"this_property": ["The learned potential PET-OMat, first guess at the structure, which DFT may not use (6 atoms): 11 s on 4 vCPUs (AMD EPYC).", "The learned potential PET-OMat, screening and relaxations of candidate slabs, 4 runs (at most 96 atoms): from 25 s (1 face) to 2.3 min (15 faces) on 16 vCPUs (AMD EPYC), summing to 4.3 min.", "r²SCAN relaxation in a fixed cell, 4 runs (spin-polarised, cell with vacuum): from 67 s (18 atoms, 81 k-points, 4 steps) to 4.9 min (36 atoms, 45 k-points, 5 steps) on 16 vCPUs (Intel Xeon), summing to 11 min.", "r²SCAN single point, 8 runs (spin-polarised): from 52 s (6 atoms, 2,704 k-points) to 6.0 min (36 atoms, 91 k-points, cell with vacuum) on 16 vCPUs (Intel Xeon), summing to 22 min.", "Together these used 10 vCPU-hours.", "These runs were for 4 cuts of its faces together."]}}